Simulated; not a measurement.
{"film": "amorphous In–Mg oxide (In:Mg = 5:1)", "defect": "an oxygen vacancy", "series": "Oxygen vacancies in amorphous In–Mg oxide (In:Mg = 5:1), from site to site", "method": "Plane-wave PAW DFT in our DFT code, at the one k-point (¼, ¼, ¼) and at the film's own fixed lattice. r²SCAN found the structures, with the middle of a smooth cutoff at 330 eV in the searches and then at 540 eV. HSE06, DD-PBE0 and HISS are single points at those structures, at 510 eV. DD-PBE0 has 1/ε∞ = 0.254 of exact exchange, by the film's calculated ε∞, and HISS is a double range-separated hybrid. An even number of electrons was relaxed without spin, and then tested for a lower magnetic state in r²SCAN, but in the hybrids only at saddles with a narrow gap. \"HSE06, relaxed\" is no single point, but has each structure converged again in HSE06. At each charge DFT relaxed starting structures about the site, and for a full shell that stayed there a learned potential proposed more. The lowest form at the site was taken, which needn't be the lowest in the cell. Where hops were searched, it then settled, step by step, into any lower minimum that it reaches with its electrons kept, either over less than 0.2 eV or, if that minimum is no hop away, by a way no higher than its lowest hop. Values are for the settled form unless they say otherwise. A vacancy lies at that O site of the perfect film which is left over when all O are matched to those by the least movement, so it can move while trapped electrons stay on some of the same metals. An ionised one often settles at another site, and its main level then includes that move. Annealing, which wasn't done, would let an ionised one find lower sites and the glass close up further about it, and so raise its levels. Where no other start held two electrons, some moved metals or an O by 1 to 3 Å to make room for them, and how fast such a form arises is unknown. A formation energy has the Fermi level at the conduction edge, counts O from ½O₂ and H from ½H₂ at rest, and has Kumagai and Oba's correction for a charge's images. A level (q/q′) is the Fermi level at which those charges tie. Levels are counted from the same method's conduction edge in the perfect cell, with its atoms at rest, so a negative one is in the gap and a positive one in the band. That edge is at Γ, from a 2×2×2 mesh. Electrons that spread over more than a quarter of the atoms are the band's, and give no value. Atoms' shares and charges, lengths and harmonic wavenumbers are r²SCAN's. A free energy adds the ideal gas and three modes for each atom that comes or goes, and no other change in the film's vibrations or edges. To see whether the glass itself had relaxed, each full shell's form was undone, with any missing O put back in the best of up to 25 holes. A form one hop away wasn't, and may include such a gain. It's the end of one of the lowest few hops, and others may end lower. A metal counts as bonded to O and to H within 2.65 and 2.45 Å for In and 2.65 and 2.45 Å for Mg. A bond to O is broken or made if it passes that by 0.15 Å on both sides. Coordinates are in Å from the O, the vacant site, the H or the middle of two H.", "film's_making": "The film is modelled by 6 cubic and periodic cells of 145 atoms, with no surface and no hydrogen of their own. They're fully oxidised (In at +3, Mg at +2), so no cation dopes them, and they have no carriers. A learned potential cooled each from a melt, at 30 K/ps from 1,900 to 700 K, at no pressure. Its cations began mixed at random, and cells so small can't show whether they would separate. 2 more of this film's cells were dropped for beginning to crystallise. r²SCAN relaxed the cells to zero pressure, though a cube keeps a shear stress, mostly of 1 to 2 GPa, and aged them: it put a vacancy (neutral, and +2) or a proton at each O, or a hydride beside each metal atom, relaxed, undid that and relaxed again, and kept forms that were over 0.04 eV lower with no O–O or metal–metal bond. A wider search can still find lower ones. A sputtered or ALD film isn't made so, and its structure may differ.", "known_errors": "A random sample of defects was repeated, across some tens of amorphous oxides of In or Sn with various other cations. At the same structures, 34 r²SCAN levels differed in VASP by 0.03 eV, and 70 formation energies by 0.05 (root mean squares; 2 and 4% of the gap). From each method's conduction edge, 136 levels lay on average 0.53 eV higher in r²SCAN than in the RPA with G₀W₀'s edge, and 0.38 higher in HSE06 (20 and 14% of G₀W₀'s gap). DD-PBE0's and HISS's differed from the RPA's by 2 and 4% of it (root mean squares), though their gaps are 19 and 23% wider. None of those was a one-electron level, or that of a hydroxyl's own search. The following tests are of the same methods in amorphous In–Ga–Zn oxides, and not in this film. At 34 sites r²SCAN's search was repeated with twice the effort and another seed. Of their 60 forms, 49 kept their energy within 0.05 eV. Seven came out lower, by up to 0.4 eV (about 30% of r²SCAN's gap), and four higher, by up to 0.75. Forms in five compositions were relaxed again in cells eight times as large, in r²SCAN at the lower cutoff and with no new search. Some bare vacancies then gave their electrons to the band, and fell by 0.4 to 1.5 eV (30% of r²SCAN's gap or more), so the small cell can hold forms that a film wouldn't. They were all three neutral ones whose filled level lay within 0.3 eV of the conduction edge, three of 13 from there to 0.7, and seven of nine at +1 within 0.6, but none of 13 deeper forms. With electrons kept at the defect, 39 levels moved by 0.05 eV (root mean square; 4% of that gap), and 81 formation energies by 0.06, but 20 others, in which more than five atoms move over 0.5 Å, by 0.18 (15%). Where the ionised vacancy barely stays at its site, how far it settles depends on the search. ", "lab_check": "Nothing that this method gives for defects in this film has been checked against measurements. Against six measured amorphous oxides with Sn or Mg, HSE06's gaps were on average 31% too narrow, and HISS's and DD-PBE0's 12 and 15% off (root mean squares). What follows is of the same method in oxides of In, Ga and Zn alone. We found no measured thermodynamic level or formation energy of this defect in an amorphous film, so those and their trends with composition are unchecked. In crystalline ZnO, each method makes the vacancy deep, with no stable +1 charge, as is observed. Its filled level's depth there was 32% (1.0 eV) less than its absorption peak's energy in HSE06, which misses our bar of 0.8 eV, and 9 to 11% less in DD-PBE0 and HISS. With no bar set, 53 neutral vacancies' filled levels in amorphous InGaZnO₄ were compared with the mean optical depths of states in two sorts of transistor, which were put down to vacancies only by comparison with DFT. On average HSE06's were 17 and 31% too shallow, DD-PBE0's 36 and 13% too deep, and HISS's within 15%. HSE06's gap of amorphous InGaZnO₄ is 21% under measured ones, and DD-PBE0's and HISS's are 8 to 9% over.", "cell": {"atoms": "In50 Mg10 O85", "side_Å": 12.32, "film's_density_g/cm³": 6.47}, "site": "cell 5, site 129 (In4), an O that was chosen at random, apart from its cell's others, but its defect then led to a lower form of the cell, in which it needn't be a typical one", "that_O_in_the_perfect_film": {"its_metals_(and_how_many_O_each_has)": "In at 2.09 Å (5 O), In at 2.10 Å (6 O), In at 2.23 Å (6 O), In at 2.52 Å (6 O)", "Bader_charge_e": -1.29, "electron's_potential_energy_over_the_mean_at_O_eV": 0.5, "atoms_within_3.5_Å_xyz": "O 0.00 0.00 0.00; In 0.57 -1.63 -1.19; In -1.59 0.78 1.13; In -0.22 1.45 -1.68; In 0.93 -0.90 2.16; O 2.32 0.34 1.25; O -0.93 -0.65 -2.46; O -2.19 1.55 -0.89; O 1.25 -2.50 0.71; O -0.29 2.35 1.74; O -1.23 -0.90 2.52; O 1.80 2.17 -1.00; O -2.94 -0.73 0.52; Mg -2.72 -0.43 -1.50; O 2.26 -0.94 -2.19; In 2.14 2.39 1.40"}, "cell's_gap_eV": {"r²SCAN": 1.06, "HSE06": 2.01, "DD-PBE0": 2.74, "HISS": 2.95, "HSE06, relaxed": 2.08}, "calculated_static_permittivity_in_the_correction": 14.6, "charges": [{"charge": "+2", "starting_structures": "26, of which 13 went to another place or bonding", "has_settled_at_another_O_site": {"its_metals_(and_how_many_O_each_has)": "Mg at 2.04 Å (5 O), In at 2.20 Å (5 O), In at 2.23 Å (5 O), In at 2.35 Å (6 O)", "Bader_charge_e": -1.41, "electron's_potential_energy_over_the_mean_at_O_eV": 0.61}, "from_the_chosen_site_Å": 2.7, "film's_change": {"furthest_move": "O by 1.67 Å", "move_over_0.5_Å": "1 O and 1 In", "bonds_broken": "1 In–O", "bonds_made": "2 In–O"}, "atoms_within_3.5_Å_xyz": "O 0.38 0.39 1.57; Mg -1.74 0.35 1.01; In 1.83 -1.04 1.33; In 0.74 2.32 0.71; O -2.04 -1.48 0.33; O 1.10 -0.85 -2.25; O 1.32 2.04 -1.23; In -1.20 -1.07 -2.29; O -1.70 0.90 -2.10; Mg 2.45 0.36 -1.60; O 1.20 -2.76 0.33; O -1.25 2.32 1.53; Mg -0.77 -2.97 0.49; O 3.27 -0.29 0.11", "formation_energy_eV": {"r²SCAN": 1.21, "HSE06": 1.19, "DD-PBE0": 1.84, "HISS": 2.15, "HSE06, relaxed": 1.26}, "of_which_the_images'_correction_in_r²SCAN_eV": 0.37, "formation_energy_at_the_chosen_site,_before_it_settles_eV": {"r²SCAN": 2.04, "HSE06": 2.06, "DD-PBE0": 2.71, "HISS": 3.13}}, {"charge": "+1", "starting_structures": "2, of which 2 gave electrons to the conduction band", "no_form": "r²SCAN found none here, and the hybrids weren't tried."}, {"charge": "0", "starting_structures": "38, of which 24 gave electrons to the conduction band and 2 went to another place or bonding", "trapped_electrons": {"of_the_highest_filled_level": "In with 4 O has 26% (and gains 0.90 e), In with 5 O has 5% (and gains 0.16 e)", "closest_of_those_metals": "In–In at 3.02 Å, against 3.48 in the perfect film"}, "film's_change": {"furthest_move": "O by 1.79 Å", "move_over_0.5_Å": "4 O and 1 In", "bonds_broken": "4 In–O", "bonds_made": "4 In–O"}, "atoms_within_3.5_Å_xyz": "O -0.58 -0.33 -1.15; In -1.48 0.96 1.22; In 0.94 -1.68 -1.13; In -0.21 1.67 -1.70; O 2.13 0.21 1.09; In 0.93 -0.96 2.34; O 1.26 -2.47 0.79; O -2.17 1.74 -0.86; Mg -2.62 -0.29 -1.30; O 1.81 2.17 -0.98; O -2.88 -0.52 0.68; O -1.19 -1.07 2.56; In 2.20 2.30 1.29; O 2.37 -0.91 -2.37", "trapped_electrons'_Kohn–Sham_level_eV": {"r²SCAN": -0.41, "HSE06": -0.87, "DD-PBE0": -1.54, "HISS": -1.35, "HSE06, relaxed": -0.92}, "formation_energy_eV": {"r²SCAN": 3.43, "HSE06": 3.17, "DD-PBE0": 3.2, "HISS": 3.68, "HSE06, relaxed": 3.18}}], "level_(+2/0)_from_the_conduction_edge_eV": {"r²SCAN": 1.11, "HSE06": 0.99, "DD-PBE0": 0.68, "HISS": 0.76, "HSE06, relaxed": 0.96}, "stable_charge_at_the_conduction_edge,_before_any_hop": {"r²SCAN": "+2", "HSE06": "+2", "DD-PBE0": "+2", "HISS": "+2", "HSE06, relaxed": "+2"}, "those_methods_agree_on_it": true, "levels_with_every_charge_at_the_chosen_site_eV": {"(+2/0)": {"r²SCAN": 0.7, "HSE06": 0.56, "DD-PBE0": 0.24, "HISS": 0.28}}, "notes": ["Adding this defect and undoing it lowered the cell by 0.23 eV in r²SCAN, so the search began again from the lower cell, in which the chosen O may have moved, and all values are counted from that.", "At charge 0, r²SCAN's search found a way under 0.2 eV high on which it gives electrons to the conduction band."], "note_on_the_runs": "A run of rough relaxations has up to four, with the time of all and the steps of the longest.", "run_times": ["rough r²SCAN relaxations of a search, in our DFT code, 68 runs (144 to 145 atoms): 78 to 2,111 s each on 4 vCPUs (AMD EPYC, Intel Xeon).", "relaxations with a learned potential, and not DFT, 4 runs (144 atoms): 7 s each on one shared H100.", "r²SCAN relaxation and single point, in our DFT code, 5 runs (144 to 145 atoms): 131 to 274 s each on 8 vCPUs (AMD EPYC, Intel Xeon).", "single points in HSE06, DD-PBE0, HISS, with the search for lower states, in our DFT code, 4 runs (144 to 145 atoms): 661 to 1,051 s each on 16 vCPUs (AMD EPYC, Intel Xeon).", "HSE06 relaxation and single point, in our DFT code, 4 runs (144 to 145 atoms): 424 to 778 s each on 16 vCPUs (AMD EPYC, Intel Xeon).", "the molecule O₂ in each method, in our DFT code (2 atoms): 59 s on one H200.", "r²SCAN force constants by finite differences, in our DFT code (145 atoms): 143 s on 8 vCPUs (AMD EPYC).", "single points in r²SCAN, HSE06, DD-PBE0, HISS, with the search for lower states, in our DFT code (145 atoms): 1,967 s on 32 vCPUs (AMD EPYC).", "single points in HSE06, with the search for lower states, in our DFT code (145 atoms): 34 s on one H100."]}